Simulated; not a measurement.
{"formula": "Y2MgGa", "space_group": "P4/mmm", "property": "optical response and colour of a metal", "method": {"name": "r²SCAN", "program": "dft", "known_error": "In our tests on 21 metals, its reflectance near 633 nm missed the measured one by 4 percentage points in the median, but by 19 to 28 in copper, TiN and AuAl₂, and in an earlier test by 38 in VN."}, "notes": ["The spectrum is that of independent particles, without local fields or spin–orbit coupling. The free electrons' damping isn't calculated, but taken as 0.1 eV. The transitions between bands are smeared by 0.1 eV, and their lifetimes, which would smooth peaks and dips, are left out.", "A reflectance is a flat surface's at normal incidence, and the colour is that of its mirror reflection in daylight. They and ε are means over polarisations. The film is free-standing and has that mean ε, and the sunlight is AM1.5G. The sphere is far smaller than the wavelength, and a value for a range is a mean over photon energy. The dip is the lowest clear local minimum from 390 to 750 nm, and its place is only rough.", "The lowest plasmon is taken as the first energy at which ε₁ rises through zero with an ε₂ under 2, or under 5 if that zero is sharp. The strongest peak of energy loss can lie far higher. Over 8 eV ε₁ often grazes zero, so the plasmon can be many eV wide, and another zero could have counted. Its energy hasn't been tested against measurement."], "structure": {"cell": {"a": 3.672, "c": 7.395}, "sites": [["Y", "2g", 0, 0, 0.2679], ["Mg", "1c", 0.5, 0.5, 0], ["Ga", "1d", 0.5, 0.5, 0.5]], "relaxed_in": "r²SCAN", "starting_structure": "a calculated one from the Alexandria database"}, "values": {"unscreened_plasma_energy_of_free_electrons_eV": 2.97, "polarisation_of_plasmon_and_onset": "none, as they are those of the mean ε", "lowest_plasmon_eV": 12.71, "interband_onset_eV": null, "reflectance_percent": {"450 nm": 54, "550 nm": 54, "633 nm": 60, "650 nm": 60}, "permittivity_at_633_nm": {"ε1": -3.7, "ε2": 19}, "dip_in_reflectance": {"wavelength_nm": 510, "reflectance_percent": 50}, "interband_ε2": {"0.5 eV": 37, "0.75 eV": 22, "1 eV": 33, "1.25 eV": 41, "1.5 eV": 31, "2 eV": 18, "3 eV": 12, "5 eV": 5.1}, "plasmonic_quality_−ε1/ε2_at_633_nm": 0.2, "colour_CIELAB": {"L*": 79, "a*": 5, "b*": 1, "C*": 5}, "sunlight_absorbed_by_an_opaque_piece_percent": 42, "daylight_through_a_10_nm_film_percent": 26, "width_of_hyperbolic_range_eV": 0.0, "absorption_of_a_small_sphere_in_water_um2_per_um3": {"400 to 700 nm": 17, "700 to 1350 nm": 4.0}, "mean_interband_ε2_from_800_to_2500_nm": 32}, "ground_state": {"method": "r²SCAN", "program": "dft", "energy_above_hull_meV_per_atom": 57, "magnetic_order": "none"}, "notes_on_the_results": {"notes": ["The mean ε₁ first rises through zero at 0.61 eV, but with an ε₂ of 31 that is too damped to count as a plasmon. The lowest zero that is sharp, or has little loss, is the plasmon at 12.71 eV.", "Up to 8 eV, the mean ε₂ of the transitions between bands has local peaks of 49 at 0.4 eV, 42 at 1.3 eV and 5.9 at 5.6 eV. It is already over 1 at 0.3 eV, the lowest energy that is looked at, so no onset is given. A clear window, in which it stays under 1 just above the plasmon, is looked for only where the plasmon lies under 5 eV.", "At 633 nm, by axis, ε is −8.3 + 16i across c and 5.5 + 25i along c. Depending on the polarisation, it reflects 62% across c and 54% along c, a contrast of 8 points.", "Between 0.5 and 5 eV, a small sphere of it in water absorbs with its most prominent peak at 4.60 eV, where its cross-section for each volume is 100 μm² per μm³ and ε is −2.3 + 4.3i for the polarisation that absorbs most. The sphere's plasmon needs ε₁ near −3.5 and a small ε₂.", "From 1.34 eV to 2.14 eV, ε₁ is negative for one polarisation and positive for another. But to count as hyperbolic it has to be larger in size than ε₂ in both, and no such range is 0.05 eV wide. Within that stretch it comes nearest at 1.88 eV, where ε is −10 + 18i across c and 5.7 + 23i along c."]}, "run_times": {"this_property": ["r²SCAN single point with independent-particle optics (4 atoms, 576 k-points, 63 bands, k·p interpolation between the k-points): 30 s on 4 vCPUs (AMD EPYC)."]}}